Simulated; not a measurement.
{"formula": "Co5Ni2Rh", "space_group": "Pmmn", "property": "magnetic ground state among collinear orders", "method": {"name": "r²SCAN", "program": "dft", "known_error": "On metals of V to Ni other than oxides and halides in our tests, it told rightly whether a magnet has a net moment or is an antiferromagnet in 82 of 96, made strong magnets' net moments 14% too large on average, and gave moments to 13 of 22 that have no magnetic order. Its competing phases and elements may have used any of our builds. Put on one zero, their energies agreed within 0.13 meV per atom in nine of ten, but about one magnetic run in fifty ended in another state."}, "notes": ["The moments are spins alone, and a site's is that within a sphere whose radius is about 0.4 of its atom's shortest bond.", "A label such as Co1 counts that element's sites, in the structure's order.", "Moments that are too large can reverse the polarisation's sign, as they do in iron.", "r²SCAN puts the magnetic metals Cr, Fe and Co too low in energy beside many of their compounds, so one that has been made can seem unstable, most of all where that element is among its competing phases.", "In our tests r²SCAN made most magnetic metals' net moments too large, a few by over half. A weak moment can be several times too large, and even a large one may not be real."], "caution": "Some of these results are doubtful; see the notes after them.", "structure": {"origin_choice": 2, "cell": {"a": 4.061, "b": 10.089, "c": 4.337}, "sites": [["Co", "2a", 0.25, 0.25, 0.1831], ["Co", "4e", 0.25, 0.0037, 0.1652], ["Co", "4e", 0.25, 0.1192, 0.6665], ["Ni", "4e", 0.25, 0.6234, 0.6664], ["Rh", "2b", 0.25, 0.75, 0.1654]], "relaxed_in": "r²SCAN", "starting_structure": "a calculated one from the Alexandria database"}, "values": {"magnetic_order": "ferromagnetic", "kind_of_order_is_decided_in_this_method": true, "net_moment_μB_per_formula_unit": 11.51, "magnetisation_T": 1.51, "site_moments_μB": {"Co1": 2.05, "Co2": 1.97, "Co3": 1.99, "Ni": 0.79, "Rh": 0.86}, "spin_polarisation_at_fermi_level_percent": -57, "list_of_orders": [{"order": "parallel spins", "energy_meV_per_magnetic_atom": 0}, {"order": "spins opposed in none of the Co3–Ni pairs at 2.45 Å, none of the Co2–Co3 pairs at 2.46 Å, none of the Co2–Ni pairs at 2.47 Å, all of the Co1–Co3 pairs at 2.48 Å and none of the Co2–Co2 pairs at 2.49 Å (0.7 μB on Rh)", "energy_meV_per_magnetic_atom": 153}, {"order": "spins opposed in none of the Co3–Ni pairs at 2.45 Å, none of the Co2–Co3 pairs at 2.46 Å, half of the Co2–Ni pairs at 2.47 Å, none of the Co1–Co3 pairs at 2.48 Å and half of the Co2–Co2 pairs at 2.49 Å (0.5 μB on Ni and 0.4 μB on Rh)", "energy_meV_per_magnetic_atom": 171}, {"order": "spins opposed in all of the Co3–Ni pairs at 2.45 Å, none of the Co2–Co3 pairs at 2.46 Å, none of the Co2–Ni pairs at 2.47 Å, none of the Co1–Co3 pairs at 2.48 Å and all of the Co2–Co2 pairs at 2.49 Å (0.6 μB on Ni and 0.7 μB on Rh)", "energy_meV_per_magnetic_atom": 199}]}, "ground_state": {"method": "r²SCAN", "program": "dft", "energy_above_hull_meV_per_atom": 11}, "notes_on_the_results": {"notes": ["By their coarse meshes of k-points, the list's energies can be several meV off.", "The polarisation is averaged over about 0.1 eV, and is negative since it favours the minority spin.", "This is the lowest state found from 43 collinear starts. The list's distances and energies, per Co or Ni atom, are from rougher runs with fewer k-points, on the structure relaxed from parallel spins. The list leaves out further states, from +172 up.", "The ground state leaves out spin–orbit coupling, which is strong on Rh, and can change or remove the moments, and with them the order and any gap."]}}